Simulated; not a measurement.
{"formula": "HfTa5C6", "space_group": "C2/m", "property": "electric field gradients and quadrupole couplings", "method": {"name": "r²SCAN", "program": "dft", "known_error": "In our tests on 74 crystals, 83 quadrupole couplings of various elements lay typically 10% from the measured ones, and within 25% four times in five, though small ones can be far off."}, "notes": ["The gradients are for atoms at rest. Vzz is the tensor's principal value of largest size. A coupling is the size of eQVzz/h, for the isotope's tabulated quadrupole moment Q (Stone, IAEA, INDC(NDS)-0833, 2021). A site's number counts its element's sites in the structure's order.", "Spin–orbit coupling is left out, which can move the gradients at and beside Hf and Ta. In our tests it moved some heavy elements' by next to nothing, and Bi's in Bi₂Se₃ by over half."], "caution": "Some of these results are doubtful; see the notes after them.", "values": {"sites": {"Hf": {"Vzz_1e21_V_per_m2": -1.34, "asymmetry": 0.26, "Vzz_axis": "towards a neighbouring C", "isotope": "177Hf", "quadrupole_coupling_size_MHz": 109, "highest_NQR_line_MHz": 23.3}, "Ta1": {"Vzz_1e21_V_per_m2": 4.4, "asymmetry": 0.78, "isotope": "181Ta", "quadrupole_coupling_size_MHz": 337, "highest_NQR_line_MHz": 67.6}, "Ta2": {"Vzz_1e21_V_per_m2": 2.56, "asymmetry": 0.1, "isotope": "181Ta", "quadrupole_coupling_size_MHz": 196, "highest_NQR_line_MHz": 42.0}, "Ta3": {"Vzz_1e21_V_per_m2": 2.61, "asymmetry": 0.33, "isotope": "181Ta", "quadrupole_coupling_size_MHz": 200, "highest_NQR_line_MHz": 42.5}, "C1": {"Vzz_1e21_V_per_m2": -0.18, "asymmetry": 0.08}, "C2": {"Vzz_1e21_V_per_m2": -0.23, "asymmetry": 0.1}}}, "structure": {"cell": {"a": 5.495, "b": 9.52, "c": 5.496, "beta": 109.46}, "sites": [["Hf", "2a", 0, 0, 0], ["Ta", "2d", 0, 0.5, 0.5], ["Ta", "4g", 0, 0.3332, 0], ["Ta", "4h", 0, 0.1658, 0.5], ["C", "4i", 0.2531, 0, 0.7494], ["C", "8j", 0.2472, 0.3317, 0.7463]], "relaxed_in": "r²SCAN", "starting_structure": "a calculated one from the Alexandria database"}, "ground_state": {"method": "r²SCAN", "program": "dft", "energy_above_hull_meV_per_atom": 0, "magnetic_order": "none"}, "notes_on_the_results": {"notes": ["At Hf, a coarser mesh of k-points changes the gradient by 11%.", "At Ta1, Ta2, Ta3, C1 and C2, a coarser mesh of k-points may change the gradient by up to a quarter, or by 0.04 × 10²¹ V/m² where it is small."]}, "run_times": {"this_property": ["r²SCAN single point with electric field gradients, 2 runs (12 atoms): 10 s (9×9×9 k-mesh) and 16 s (1,470 k-points) on 16 vCPUs (AMD EPYC)."]}}